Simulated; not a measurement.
{"formula": "GdCuSi", "space_group": "P6_3/mmc", "property": "Mössbauer parameters", "of": {"nucleus": "155Gd"}, "method": {"name": "r²SCAN", "program": "dft", "known_error": "In our tests its isomer shifts missed 17 measured ones by 0.02 mm/s on average, of a range of 0.7."}, "notes": ["The parameters are for atoms at rest. Velocities are for the γ ray of 86.5 keV. The coupling is eQVzz, for the ground level's tabulated quadrupole moment Q of +1270 mb (Stone, IAEA, INDC(NDS)-0833, 2021).", "The isomer shift is against a source in SmPd₃, from the density at the nucleus by a straight line that is fitted to the measured shifts of 17 sites. Thirteen of those sites are in closely related silicides, and none is in an oxide. In our tests on three metals, Vzz was 0.4 to 1.6 times the measured one.", "Spin–orbit coupling is left out, which can move the gradients at and beside Gd. In our tests it moved some heavy elements' by next to nothing, and Bi's in Bi₂Se₃ by over half.", "The gradients are those of the magnetic state, whose order, uneven filling of the orbitals or slight distortion can give a site a gradient or an asymmetry that the structure's symmetry forbids.", "The remaining notes are on the crystal's structure and ground state.", "r²SCAN can choose the wrong magnetic order in a metal."], "caution": "The crystal's structure or ground state is in some doubt; see the notes after the results.", "values": {"sites": {"Gd": {"isomer_shift_mm_per_s": 0.48, "quadrupole_coupling_mm_per_s": -1.37, "Vzz_1e21_V_per_m2": -3.12, "asymmetry": 0, "Vzz_axis": "along c"}}}, "structure": {"cell": {"a": 4.092, "c": 7.911}, "sites": [["Gd", "2a", 0, 0, 0], ["Cu", "2c", "1/3", "2/3", 0.25], ["Si", "2d", "1/3", "2/3", 0.75]], "relaxed_in": "r²SCAN", "starting_structure": "a calculated one from the Materials Project"}, "ground_state": {"method": "r²SCAN", "program": "dft", "energy_above_hull_meV_per_atom": 0, "magnetic_order": "ferromagnetic", "kind_of_order_is_decided_in_this_method": false}, "notes_on_the_results": {"notes": ["No hyperfine field is given, since in our tests at Eu and Gd its contact part was 3 to 8 times the whole measured field.", "The remaining notes are on the crystal's structure and ground state.", "Learned potentials relaxed some other structures of this formula and put them higher, and DFT didn't calculate them, so one may still be lower.", "The magnetic order is undecided, since the lowest states are too close to rank with confidence."]}, "run_times": {"this_property": ["r²SCAN single point with electric field gradients, 2 runs (6 atoms, spin-polarised): 26 s (2,048 k-points) and 54 s (4,400 k-points) on 16 vCPUs (AMD EPYC)."]}}